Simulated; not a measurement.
{"formula": "Sr3B6O11F2", "space_group": "P2_1", "property": "orbital make-up of the electronic states", "method": {"name": "r²SCAN, with Löwdin's projections of the states", "program": "our DFT code", "known_error": "In our tests on 61 crystals, our DFT code and VASP agreed within 0.05 eV on a centre and 1 point on a share nine times in ten, but another choice of orbitals often changes a share by 10 to 60% of itself, and typically moves a centre by 0.1 eV, or by 0.3 for an early metal's d and 0.7 for a metal's p."}, "notes": ["Our DFT code projects the states on free atoms' orbitals, made orthogonal by Löwdin's method, and our own script averages over energy, so counts and shares are approximate.", "A shell's centre is the mean energy of the middle 80% of its filled states, over all its element's atoms, and its marks are the means around their 10% and 90% points. Its count includes its share of the bonds, so a formally empty shell has one too.", "What a shell has below the lowest energy that is counted, as in the 2s bands of N, O and F, is left out, so its count can be short.", "Energies are from the valence-band top, and states are counted down to −12 eV. A shell may have gaps between its marks, so its centre is a mean and needn't be a level. Weight in a distant band can pull a mark far out, and the centre too.", "The shares of the highest filled and the lowest empty state are means over any states that are degenerate with them. Those within 0.3 eV can differ, since a flatter band nearby can outweigh that state.", "The empty d shell of Sr is projected on for the shares, and not for the counts.", "The d shell of Sr is wide enough to take in part of the neighbours' states, so its weight in the filled states can be too high.", "The remaining notes are on the crystal's structure and ground state.", "The gap in r²SCAN is typically 20 to 30% too narrow, by our tests."], "caution": "Some of these results are doubtful; see the notes after them.", "structure": {"cell": {"a": 6.386, "b": 8.251, "c": 9.391, "beta": 101.55}, "sites": [["Sr", "2a", 0.0192, 0, 0.2369], ["Sr", "2a", 0.4354, 0.6391, 0.4683], ["Sr", "2a", 0.4536, 0.1555, 0.9474], ["B", "2a", 0.0094, 0.3154, 0.4439], ["B", "2a", 0.0698, 0.6382, 0.1436], ["B", "2a", 0.1044, 0.8607, 0.9369], ["B", "2a", 0.1078, 0.0988, 0.6272], ["B", "2a", 0.27, 0.3782, 0.2101], ["B", "2a", 0.3289, 0.8543, 0.7334], ["O", "2a", 0.0135, 0.1935, 0.7277], ["O", "2a", 0.0518, 0.4772, 0.4487], ["O", "2a", 0.0779, 0.0367, 0.9571], ["O", "2a", 0.0881, 0.292, 0.1628], ["O", "2a", 0.136, 0.7843, 0.079], ["O", "2a", 0.1622, 0.2111, 0.5148], ["O", "2a", 0.1809, 0.7518, 0.6281], ["O", "2a", 0.2726, 0.5435, 0.2003], ["O", "2a", 0.2959, 0.8265, 0.8785], ["O", "2a", 0.3075, 0.0237, 0.692], ["O", "2a", 0.4518, 0.295, 0.2727], ["F", "2a", 0.3357, 0.4404, 0.9021], ["F", "2a", 0.3722, 0.9209, 0.3884]], "relaxed_in": "r²SCAN", "starting_structure": "a measured one from the Crystallography Open Database"}, "values": {"filled_shells": {"B 2p": {"electrons_per_atom": 1.1, "centre_eV": -5.5, "lower_mark_eV": -7.8, "upper_mark_eV": -2.7}, "O 2p": {"electrons_per_atom": 5.0, "centre_eV": -3.17, "lower_mark_eV": -7.4, "upper_mark_eV": -0.7}, "F 2p": {"electrons_per_atom": 5.8, "centre_eV": -2.34, "lower_mark_eV": -2.8, "upper_mark_eV": -1.8}}, "shares_within_0.3_eV_of_the_valence_band_top_percent": {"O 2p": 95, "Sr 4d": 2, "F 2p": 1, "B 2p": 1, "the rest": 2}, "shares_within_0.3_eV_of_the_conduction_band_bottom_percent": {"Sr 4d": 21, "O 2p": 3, "F 2p": 1, "B 2p": 1, "the rest": 74}, "shares_of_the_highest_filled_state_percent": {"O 2p": 94, "Sr 4d": 2, "F 2p": 1, "the rest": 2}, "shares_of_the_lowest_empty_state_percent": {"Sr 4d": 18, "O 2p": 1, "F 2p": 1, "B 2p": 1, "the rest": 80}}, "ground_state": {"method": "r²SCAN", "program": "our DFT code", "energy_above_hull_meV_per_atom": 0, "magnetic_order": "none"}, "notes_on_the_results": {"notes": ["The rest of the states lies in shells that aren't named, such as most elements' outer s, or in no orbital, as between the atoms. At the conduction-band bottom it is so large that the named shells are a poor description. Most metals' empty p shells aren't projected on, so their neighbours' counts and shares take in part of that weight."]}, "run_times": {"this_property": ["Our DFT code, r²SCAN single point with density of states, 2 runs (44 atoms, 36 k-points, 378-point k-mesh for the density of states): 2.5 to 4.1 min each on 16 vCPUs.", "Of these, the runs added for the analysis of the shells (methods run: r²SCAN) used 66 vCPU-minutes.", "Of these, the runs added for the analysis of the band edges (methods run: r²SCAN) used 41 vCPU-minutes.", "A calculation may also rest on runs that weren't added for it."]}}